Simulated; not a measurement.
{"formula": "YScS3", "space_group": "Pnma", "property": "electronic permittivity and Born charges", "method": {"name": "HSE06 perturbation theory, with the ions held, on the structure from r²SCAN", "program": "dft", "known_error": "In our tests of HSE06 on 19 crystals without moments, the electronic permittivity was typically 2% from the measured one, and at worst 35% too low."}, "notes": ["The indices and the reflectance, at normal incidence, hold well below the gap and above the vibrations, and the polarisability is by Clausius and Mossotti's relation. A single permittivity is a mean over directions, and the single index and the reflectance follow from the mean electronic permittivity. The principal indices are listed lowest first, and the birefringence is their spread.", "Tensors have x along a and y in the plane of a and b, and a Born tensor is that of the atom at its site's listed position, with a row for each direction of the field. An element's sites are numbered in the structure's order.", "The structure's stability wasn't tested in HSE06.", "The remaining notes are on the crystal's structure and ground state.", "The gap in r²SCAN is typically 20 to 30% too narrow, by our tests."], "values": {"electronic_permittivity": 6.66, "refractive_index": 2.58, "principal_refractive_indices": [2.554, 2.566, 2.622], "birefringence": 0.068, "reflectance_below_the_gap": 0.195, "electronic_polarisability_Å3_per_formula_unit": 16.6, "electronic_permittivity_tensor": [[6.88, 0, 0], [0, 6.58, 0], [0, 0, 6.52]], "born_charges_e": [{"site": "Y", "mean": 3.93, "tensor": [[4.29, 0, 0.02], [0, 3.58, 0], [0.16, 0, 3.92]]}, {"site": "Sc", "mean": 4.04, "tensor": [[4.3, -0.15, -0.05], [-0.08, 3.96, -0.1], [0.46, 0.41, 3.87]]}, {"site": "S1", "mean": -2.67, "tensor": [[-2.15, 0, -0.73], [0, -3.29, 0], [-0.53, 0, -2.56]]}, {"site": "S2", "mean": -2.65, "tensor": [[-3.22, 0.21, 0.58], [0.2, -2.12, -0.15], [0.49, -0.16, -2.61]]}]}, "structure": {"cell": {"a": 7.006, "b": 9.522, "c": 6.385}, "sites": [["Y", "4c", 0.0998, 0.25, 0.4601], ["Sc", "4a", 0, 0, 0], ["S", "4c", 0.4518, 0.25, 0.6435], ["S", "8d", 0.1849, 0.5708, 0.6768]], "relaxed_in": "r²SCAN", "starting_structure": "a calculated one from the Materials Project"}, "ground_state": {"method": "r²SCAN", "program": "dft", "energy_above_hull_meV_per_atom": 11, "magnetic_order": "none"}, "run_times": {"this_property": ["HSE06 single point (20 atoms, 18 k-points): 17 s on 16 vCPUs (AMD EPYC).", "HSE06 DFPT permittivity and Born charges with their ground state (20 atoms, 18 k-points, further k-points of its own for the field's response): 85 s on 32 vCPUs (AMD EPYC).", "Together these used 50 vCPU-minutes."]}}